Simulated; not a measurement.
{"formula": "Co3Ir2", "space_group": "R-3m", "property": "orbital make-up of the electronic states", "method": {"name": "r²SCAN, with Löwdin's projections of the states", "program": "our DFT code", "known_error": "In our tests on 61 crystals, our DFT code and VASP agreed within 0.05 eV on a centre and 1 point on a share nine times in ten, but another choice of orbitals often changes a share by 10 to 60% of itself, and typically moves a centre by 0.1 eV, or by 0.3 for an early metal's d and 0.7 for a metal's p."}, "notes": ["Our DFT code projects the states on free atoms' orbitals, made orthogonal by Löwdin's method, and our own script averages over energy, so counts and shares are approximate.", "A shell's centre is the mean energy of the middle 80% of its filled states, over all its element's atoms, and its marks are the means around their 10% and 90% points. Its count includes its share of the bonds, so a formally empty shell has one too.", "Energies are from the Fermi level, and states are counted down to −12 eV. A shell may have gaps between its marks, so its centre is a mean and needn't be a level. Weight in a distant band can pull a mark far out, and the centre too.", "Densities of states are of both spins, and are converged to about 5%, except beside narrow peaks and in dips. Those at the Fermi level are averaged over about 0.1 eV, so beside a steep edge they take in its tail.", "The rest of the states lies in shells that aren't named, such as most elements' outer s, or in no orbital, as between the atoms. Most metals' empty p shells aren't projected on, so their neighbours' counts and shares take in part of that weight.", "These states are calculated without spin–orbit coupling, which would split Ir 5d.", "The remaining notes are on the crystal's structure and ground state.", "r²SCAN puts the magnetic metals Cr, Fe and Co too low in energy beside many of their compounds, so one that has been made can seem unstable, most of all where that element is among its competing phases.", "r²SCAN can give a metal moments that are too large, or that the real one lacks, and can choose the wrong order."], "structure": {"cell": {"a": 2.636, "c": 31.312}, "sites": [["Co", "3a", 0, 0, 0], ["Co", "6c", 0, 0, 0.1974], ["Ir", "6c", 0, 0, 0.4008]], "relaxed_in": "r²SCAN", "starting_structure": "a calculated one from the Alexandria database"}, "values": {"filled_shells": {"Co 3d": {"electrons_per_atom": 7.7, "centre_eV": -2.83, "lower_mark_eV": -5.0, "upper_mark_eV": -0.7}, "Ir 5d": {"electrons_per_atom": 8.0, "centre_eV": -3.71, "lower_mark_eV": -6.5, "upper_mark_eV": -0.8}}, "states_at_the_fermi_level_per_eV_per_atom": 1.0, "mean_states_per_eV_per_atom_in_ranges_from_the_fermi_level": {"−1.5 to 0 eV": 1.14, "−0.3 to 0 eV": 1.11, "0 to 0.3 eV": 0.9, "0 to 1.5 eV": 1.07}, "shares_at_the_fermi_level_percent": {"Co 3d": 63, "Ir 5d": 30, "the rest": 7}, "states_at_the_fermi_level_per_eV_per_atom_of_its_element": {"Co 3d": 1.04, "Ir 5d": 0.75}}, "ground_state": {"method": "r²SCAN", "program": "our DFT code", "energy_above_hull_meV_per_atom": 58, "magnetic_order": "ferromagnetic"}, "notes_on_the_results": {"notes": ["Within 1.5 eV of the Fermi level the density of states, per eV and atom and averaged over about 0.1 eV, is highest (1.41) at +1.05 eV. Within 1.5 eV of the Fermi level it is lowest (0.83) at the upper end of that range."]}, "run_times": {"this_property": ["Our DFT code, r²SCAN single point with density of states, 2 runs (5 atoms, 29×29×29 k-mesh for the density of states, spin-polarised): 86 s (15×15×15 k-mesh) and 2.9 min (23×23×23 k-mesh) on 16 vCPUs (AMD EPYC)."]}}